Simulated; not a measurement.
{"formula": "Fe(BF4)2", "space_group": "C2/m", "property": "relaxed structure and formation energy", "method": {"name": "r²SCAN+U+rVV10 (U = 2.5 eV on Fe)", "program": "dft", "known_error": "On oxides and halides with a U in our tests, it missed measured formation enthalpies by 0.03 eV per atom and volumes by 2% on average; but in 131 F-rich crystals, r²SCAN+rVV10, mostly without a U, made every volume smaller than the measured one, by 6% on average. Its competing phases and elements may have used any of our builds. Put on one zero, their energies agreed within 0.13 meV per atom in nine of ten, but about one magnetic run in fifty ended in another state."}, "notes": ["The hull is built from a list of measured and predicted phases of these elements, in the same method. Most of those were relaxed by a learned potential and then loosely by DFT, which in a few left the potential's cell as it was.", "The energies of the metals with a U, and of O₂, F₂ and Cl₂, each have a shift that is fitted to measured formation enthalpies.", "In our tests on fluorides of Cr and Co, the method favoured the metal's higher valence by about 0.2 eV per metal atom, which bears on the energy above the hull.", "A label such as F1 counts that element's sites, in the structure's order.", "The formation energy is relative to Fe's fitted energy, α-rhombohedral B and F₂'s fitted energy.", "Our list of phases has no other structure of this formula, so none was compared.", "Its gap is called direct or indirect in the zone of the magnetic cell, which is twice as large as the crystal's primitive cell and folds its bands.", "In our tests on five chlorides and bromides, the gap in r²SCAN with a U was up to 1.5 eV too narrow. We have tested no fluoride, whose gap may be several eV too narrow.", "r²SCAN+U+rVV10 can choose the wrong magnetic order, or give one to a crystal that really has none."], "caution": "Some of these results are doubtful; see the notes after them.", "structure": {"cell": {"a": 9.379, "b": 5.655, "c": 4.838, "beta": 103.61}, "sites": [["Fe", "2a", 0, 0, 0], ["B", "4i", 0.1982, 0, 0.6709], ["F", "4i", 0.1578, 0, 0.3658], ["F", "4i", 0.3454, 0, 0.7611], ["F", "8j", 0.1295, 0.1966, 0.7686]], "relaxed_in": "r²SCAN+U+rVV10 (U = 2.5 eV on Fe)", "before_relaxation": {"source": "a calculated one from the Alexandria database", "space_group": "C2/m", "cell": {"a": 9.656, "b": 6.141, "c": 4.873, "beta": 102.43}, "sites": [["Fe", "2a", 0, 0, 0], ["B", "4i", 0.1962, 0, 0.6674], ["F", "4i", 0.1557, 0, 0.3629], ["F", "4i", 0.3395, 0, 0.7521], ["F", "8j", 0.1288, 0.1832, 0.7697]]}}, "values": {"formation_energy_eV_per_atom": -2.876, "energy_above_hull_meV_per_atom": 27, "band_gap_eV": 3.56, "gap_is_direct": false, "least_direct_gap_eV": 3.57, "density_g_per_cm3": 3.06, "volume_Å3_per_atom": 11.33, "magnetic_order": "antiferromagnetic", "kind_of_order_is_decided_in_this_method": false, "net_moment_μB_per_formula_unit": 0.0, "dimensions_of_bonding": 1, "is_polar": false, "nearest_neighbours_Å": {"B–F": 1.35, "Fe–F": 2.02}, "neighbours": {"Fe": "6 F (2 at 2.02 and 4 at 2.15 Å)", "B": "4 F (1 at 1.35, 2 at 1.42 and 1 at 1.44 Å)", "F1": "1 B at 1.44 Å and 1 Fe at 2.02 Å (B–F–Fe 149°)", "F2": "1 B at 1.35 Å", "F3": "1 B at 1.42 Å and 1 Fe at 2.15 Å (B–F–Fe 97°)"}, "lowest_mixture_of_other_formulas": [{"formula": "Fe(BF4)F", "space_group": "P4/n", "share_of_atoms": 0.636, "formation_energy_eV_per_atom": -2.851, "structure_is_from": "our own calculations"}, {"formula": "BF3", "space_group": "P2_1/c", "share_of_atoms": 0.364, "formation_energy_eV_per_atom": -2.993, "structure_is_from": "the Materials Project"}], "energy_above_that_mixture_meV_per_atom": 27}, "notes_on_the_results": {"notes": ["DFT reaches this structure both by itself and after a learned potential has taken the relaxation's first steps. No distortion of lower symmetry was looked for, except any that an order of spins or orbitals brings, so the crystal may be unstable against one.", "The lowest orders that were compared lie within 1 meV per magnetic atom of each other, so in this method the crystal would order only below about 10 K, if at all, unless other pairs of spins couple more strongly.", "Through its 6 F, Fe shares edges with 2 B, and corners with 2 B. Through its 4 F, B shares an edge with 1 Fe, and a corner with 1 Fe.", "The strongest bonds, judged by their lengths, form chains, and the shortest contact between those is F–F at 2.81 Å.", "The magnetic order is undecided, since the lowest states are too close to rank with confidence.", "The gap depends on the order: in r²SCAN+U+rVV10 and on the same k-points, another state, with a net moment of 4.0 μB per formula unit, has a gap that is 0.06 eV narrower.", "Occupations of the d shells' natural orbitals, out of 1 for each spin, with U = 2.5 eV on Fe: Fe, majority 1.00 × 4, 0.99 and minority 0.99, 0.08, 0.05, 0.03, 0.02.", "The electrons with a U may settle in several states, and this is the lowest that a search found in this cell."]}, "run_times": {"relaxation_and_ground_state": ["The learned potential PET-OMat, first guess at the structure, which DFT may not use (11 atoms): 10 s on 4 vCPUs (Intel Xeon).", "r²SCAN+U+rVV10 single point, 12 runs: from 7 s (11 atoms, 72 k-points, light settings) to 16 s (22 atoms, 24 k-points, spin-polarised, light settings) on 4 vCPUs (AMD EPYC), summing to 2.2 min.", "r²SCAN+U+rVV10 single point, 10 runs (spin-polarised, light settings): from 7 s (22 atoms, 36 k-points) to 14 s (22 atoms, 126 k-points) on 16 vCPUs (AMD EPYC), summing to 1.7 min.", "r²SCAN+U+rVV10 search for the lowest filling of the orbitals, 3 runs (spin-polarised, light settings): from 25 s to 27 s (both of those: 11 atoms, 3×3×3 k-mesh) on 4 vCPUs (AMD EPYC), summing to 78 s.", "r²SCAN+U+rVV10 relaxation, 9 runs (spin-polarised): from 8 s (11 atoms, 72 k-points, 2 steps) to 28 s (22 atoms, 36 k-points, 11 steps) on 16 vCPUs (AMD EPYC), summing to 2.4 min.", "r²SCAN+U+rVV10 single point with band energies, 2 runs (22 atoms, 192 k-points, spin-polarised): 23 s (bands at 44 k-points) and 32 s (bands at 90 k-points) on 16 vCPUs (AMD EPYC).", "Together these used 94 vCPU-minutes."]}}